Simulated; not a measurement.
{"formula": "LaYbSe3", "space_group": "Cmcm", "property": "magnetic moments under pressure", "method": {"name": "r²SCAN+rVV10, from cells of slightly less and more volume with the shape and atoms relaxed, at 0 K", "program": "dft", "known_error": "In our tests of r²SCAN on three strongly magnetic metals, the net moment's fall with pressure was within 12% of the measured one in two of them, but three times too small in YFe₂, and in 29 crystals whose d ln m/d ln V was 1 or more, another meta-GGA found no magnetic order in half, and typically differed by a factor of two in the rest."}, "notes": ["The values leave out spin–orbit coupling.", "The remaining notes are on the crystal's structure and ground state.", "r²SCAN binds trivalent Yb too weakly, by about 0.6 eV for each Yb atom beyond its usual error, and divalent YbCl₂ by 0.4, in our tests against measurement. It also puts Yb's filled 4f levels too high, which narrows the gap of a compound of divalent Yb or closes it.", "r²SCAN+rVV10 can give a metal moments that are too large, or that the real one lacks, and can choose the wrong order."], "caution": "The crystal's structure or ground state is in some doubt; see the notes after the results.", "structure": {"cell": {"a": 4.095, "b": 13.018, "c": 10.036}, "sites": [["La", "4c", 0, 0.2524, 0.25], ["Yb", "4a", 0, 0, 0], ["Se", "4c", 0, 0.9178, 0.25], ["Se", "8f", 0, 0.3562, 0.5634]], "relaxed_in": "r²SCAN+rVV10", "starting_structure": "a measured one from the Crystallography Open Database"}, "values": {"log_moment_slope_with_log_volume": -0.45, "hydrostatic_bulk_modulus_GPa": 62.7}, "ground_state": {"method": "r²SCAN+rVV10", "program": "dft", "energy_above_hull_meV_per_atom": 34, "magnetic_order": "antiferromagnetic"}, "notes_on_the_results": {"notes": ["With 2% less and more volume (steps of 0.02 in ln V), and the shape and atoms relaxed, in the same magnetic order, the pressure changes by +1.30 and −1.21 GPa, which is a bulk modulus of 62.7 GPa. Each 1% of volume changes a by 0.28%, b by 0.54% and c by 0.19%.", "The integral of the spin density's size, which is 0.15 μB per atom, changes by +0.84% when squeezed and by −0.96% when stretched, so d ln m/d ln V is −0.45.", "The remaining notes are on the crystal's structure and ground state.", "Learned potentials relaxed some other structures of this formula and put them higher, and DFT didn't calculate them, so one may still be lower.", "With an open 4f shell on Yb, the crystal may really have a gap: in our tests r²SCAN left none in NaYbS₂, to which HSE06 gave 2.2 eV.", "Spin–orbit coupling takes the ground state's density of states at the Fermi level from 0.30 to 0.41 per eV per atom."]}, "run_times": {"this_property": ["r²SCAN+rVV10 relaxation in a fixed cell, with its SCF unconverged, 8 runs (20 atoms, 180 k-points, spin-polarised): 7.0 to 8.1 min each on 16 vCPUs (AMD EPYC), summing to 60 min.", "r²SCAN+rVV10 relaxation in a fixed cell, 8 runs (20 atoms, 180 k-points, spin-polarised): from 9.8 min (1 step) to 21 min (3 steps) on 32 vCPUs (AMD EPYC), summing to 2.1 h.", "r²SCAN+rVV10 relaxation in a fixed cell (20 atoms, 180 k-points, spin-polarised, 4 steps): 11 min on 16 vCPUs (AMD EPYC).", "Together these used 87 vCPU-hours."]}}